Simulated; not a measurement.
{"formula": "Sn4SeS3", "space_group": "Pm", "property": "infrared spectrum", "method": {"name": "r²SCAN+rVV10, from the harmonic vibrations at Γ and the Born charges, with the response to a field in r²SCAN", "program": "dft", "known_error": "In our tests of r²SCAN on 200 measured infrared and Raman lines of 41 crystals, half of the frequencies were within 1.6% and nine in ten within 7%, soft ones worst, but no intensity was compared with a measurement."}, "notes": ["By symmetry, the optical modes are 14A′ + 7A″, seen in both Raman and infrared spectra.", "Only a few kinds of bond are examined in naming a mode's motion, so it may also stretch others.", "The lines are at their harmonic, transverse frequencies. Stability away from Γ wasn't calculated. Intensities are areas, averaged over directions and for a mole of the formula as it's written. A relative one has the largest as 100. Brackets give the direction of the field that is absorbed. Only the main shares of the kinetic energy are given.", "The values leave out spin–orbit coupling."], "caution": "The crystal's structure or ground state is in some doubt; see the notes after the results.", "values": {"infrared_active_lines": 21, "strongest_line_cm-1": 174, "its_intensity_km_per_mol": 1125, "total_intensity_km_per_mol": 5178, "highest_polar_longitudinal_frequency_cm-1": 293, "lines": [{"frequency_cm-1": 40, "symmetry": "A′ (⊥ b)", "relative_intensity": 0, "raman_active": true, "kinetic_energy": "Sn 81%"}, {"frequency_cm-1": 45, "symmetry": "A″ (∥ b)", "relative_intensity": 0, "raman_active": true, "kinetic_energy": "Sn 76%"}, {"frequency_cm-1": 57, "symmetry": "A′ (⊥ b)", "relative_intensity": 0, "raman_active": true, "kinetic_energy": "Sn 78%"}, {"frequency_cm-1": 58, "symmetry": "A″ (∥ b)", "relative_intensity": 0, "raman_active": true, "kinetic_energy": "Sn 90%"}, {"frequency_cm-1": 69, "symmetry": "A″ (∥ b)", "relative_intensity": 0, "raman_active": true, "kinetic_energy": "Sn 93%"}, {"frequency_cm-1": 70, "symmetry": "A′ (⊥ b)", "relative_intensity": 1, "raman_active": true, "kinetic_energy": "Sn 83%"}, {"frequency_cm-1": 84, "symmetry": "A′ (⊥ b)", "relative_intensity": 3, "raman_active": true, "kinetic_energy": "Sn 75%, Se 16%"}, {"frequency_cm-1": 90, "symmetry": "A′ (⊥ b)", "relative_intensity": 1, "raman_active": true, "kinetic_energy": "Sn 86%"}, {"frequency_cm-1": 97, "symmetry": "A′ (⊥ b)", "relative_intensity": 7, "raman_active": true, "kinetic_energy": "Sn 84%, S 15%"}, {"frequency_cm-1": 133, "symmetry": "A″ (∥ b)", "relative_intensity": 55, "raman_active": true, "kinetic_energy": "Se 64%, Sn 33%", "motion": "stretches Sn–Se"}, {"frequency_cm-1": 145, "symmetry": "A′ (⊥ b)", "relative_intensity": 48, "raman_active": true, "kinetic_energy": "Se 56%, Sn 38%", "motion": "stretches Sn–Se"}, {"frequency_cm-1": 155, "symmetry": "A′ (⊥ b)", "relative_intensity": 39, "raman_active": true, "kinetic_energy": "Se 62%, Sn 36%", "motion": "stretches Sn–Se"}, {"frequency_cm-1": 174, "symmetry": "A″ (∥ b)", "relative_intensity": 100, "raman_active": true, "kinetic_energy": "S 80%, Sn 19%", "motion": "stretches Sn–S"}, {"frequency_cm-1": 194, "symmetry": "A″ (∥ b)", "relative_intensity": 14, "raman_active": true, "kinetic_energy": "S 88%", "motion": "stretches Sn–S"}, {"frequency_cm-1": 198, "symmetry": "A′ (⊥ b)", "relative_intensity": 30, "raman_active": true, "kinetic_energy": "S 73%, Sn 24%", "motion": "stretches Sn–S"}, {"frequency_cm-1": 206, "symmetry": "A′ (⊥ b)", "relative_intensity": 66, "raman_active": true, "kinetic_energy": "S 79%, Sn 18%", "motion": "stretches Sn–S"}, {"frequency_cm-1": 209, "symmetry": "A″ (∥ b)", "relative_intensity": 2, "raman_active": true, "kinetic_energy": "S 93%", "motion": "stretches Sn–S"}, {"frequency_cm-1": 226, "symmetry": "A′ (⊥ b)", "relative_intensity": 56, "raman_active": true, "kinetic_energy": "S 84%", "motion": "stretches Sn–S"}, {"frequency_cm-1": 233, "symmetry": "A′ (⊥ b)", "relative_intensity": 10, "raman_active": true, "kinetic_energy": "S 89%", "motion": "stretches Sn–S"}, {"frequency_cm-1": 234, "symmetry": "A′ (⊥ b)", "relative_intensity": 18, "raman_active": true, "kinetic_energy": "S 92%", "motion": "stretches Sn–S"}, {"frequency_cm-1": 280, "symmetry": "A′ (⊥ b)", "relative_intensity": 10, "raman_active": true, "kinetic_energy": "S 81%, Sn 17%", "motion": "stretches Sn–S"}]}, "structure": {"cell": {"a": 4.498, "b": 3.996, "c": 11.243, "beta": 90.02}, "sites": [["Sn", "1a", 0, 0, 0], ["Sn", "1a", 0.2268, 0, 0.5114], ["Sn", "1b", 0.4645, 0.5, 0.2675], ["Sn", "1b", 0.7296, 0.5, 0.7713], ["Se", "1a", 0.8785, 0, 0.2418], ["S", "1a", 0.3499, 0, 0.7413], ["S", "1b", 0.3758, 0.5, 0.0357], ["S", "1b", 0.8476, 0.5, 0.543]], "relaxed_in": "r²SCAN+rVV10", "starting_structure": "a calculated one from the Open Quantum Materials Database"}, "ground_state": {"method": "r²SCAN+rVV10", "program": "dft", "energy_above_hull_meV_per_atom": 4, "magnetic_order": "none"}, "notes_on_the_results": {"notes": ["The Born charges, as means over directions and each element's atoms, are 3.50 for Sn, −3.56 for Se and −3.48 for S. A line's dipole needn't follow from the mean Born charges, since their principal values run from 2.67 to 4.13 for Sn, from −4.18 to −2.79 for Se and from −4.35 to −2.40 for S.", "The remaining notes are on the crystal's structure and ground state.", "At its size, the gap in r²SCAN+rVV10 is typically 20 to 40% too narrow, by our tests, and can be under half the real one."]}, "run_times": {"this_property": ["r²SCAN+rVV10 finite-difference Γ-point phonons with their ground state (8 atoms, 100 k-points): 72 s on 16 vCPUs (AMD EPYC).", "r²SCAN DFPT permittivity and Born charges with their ground state (8 atoms, 100 k-points, 440-point k-mesh for the density and further k-points of its own for the field's response): 1.9 min on 16 vCPUs (AMD EPYC).", "Together these used 49 vCPU-minutes."]}}